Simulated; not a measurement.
{"formula": "InSb", "space_group": "F-43m", "property": "a dopant's or impurity's charge states, levels and formation energy", "of": {"defect": "Pb on In's site"}, "series": ["Guests on In's site in InSb (F-43m)", "Pb on In's site in different crystals"], "results": {"r²SCAN+rVV10": {"method": {"name": "r²SCAN+rVV10 supercell at one k-point, searched from several starting structures in PBEsol, corrected for its size, and set against HSE06's band edges, with the energies of the states that are stable or nearly so from a larger supercell of 128 atoms at four k-points", "program": "VASP 6.6.1 for the supercells and the alignment of the band edges, and our DFT code for the host's permittivities, gap in HSE06 and competing phases, with our own scripts for the search, the relaxations and the size correction", "known_error": "As it's run here, 16 levels of single donors were 0.12 eV from measured ones on average, or 39% of their mean depth. It gave no value for 4 more, which may be the harder ones. For impurities of all sorts it missed our pass mark in Ge, since it lacked over a fifth of the levels and it often mistook the change from one guest to another: 29 levels were 24% of the gap off on average, and mostly too high. The tests of the method as it's run here weren't blind: the calculation, and our rules for which values count, were refined after results on those cases had been seen, though nothing was fitted to them. With earlier builds and no larger supercell, a blind test missed our pass mark on 20 donors, whose depths were 0.15 eV from measured ones on average (75% of the mean depth). Formation energies were checked only for 8 interstitial 3d metals in Si, and were 0.43 eV (16%) from measured ones on average, and mostly too low.", "formation_energies": "They are VASP's, all raised by 0.01 eV, which is our DFT code's difference from it on single points at a charge of +1, each with its own elements. That is because VASP's PAW files here are lighter."}, "values": {"host_band_gap_in_HSE06_eV": 0.36, "stable_charges": [1, 0], "transition_levels": [{"charges": "+1/0", "rests_on": "a hydrogen-like model with r²SCAN's band mass", "above_valence_band_eV": 0.36, "below_conduction_band_eV": 0.0, "kind": "shallow donor"}], "formation_energy_with_fermi_level_at_valence_band_top_eV": {"+1": 0.23, "0": 0.59}, "formation_energy_with_fermi_level_in_mid_gap_eV": 0.41, "growth_for_these_energies": {"favours_the_defect": "most", "chemical_potentials_from_elements_at_0_K_eV": {"Pb": -0.07, "In": -0.41}, "in_equilibrium_with": ["elemental Sb", "solid Pb₃Sb₂ from Alexandria"]}}, "bader_charges": {"method": "Bader's partition of r²SCAN+rVV10's density in our DFT code, on VASP's structures and spins, in units of e. They are usually much smaller than formal charges.", "by_the_cell's_charge": {"+1": {"guest": 0.3, "atom_that_it_replaces": 0.53, "nearest_neighbours": [{"element": "Sb", "count": 4, "mean_charge": -0.42, "in_the_perfect_crystal": -0.53}]}}}, "second_code": {"method": "Our DFT code repeated the stable states in r²SCAN+rVV10 as single points on VASP's structures and spins, with its own PAW files and its own energies of the elements. It then searched each for a lower electronic state, with the spin free and the atoms held. The structures, the band edges, any change in a larger supercell and any hydrogen-like estimate are taken from the first calculation, so those aren't checked.", "formation_energy_from_the_elements_in_mid_gap": {"VASP_eV": 0.74, "dft_eV": 0.75, "difference_as_percent": 1.2}, "search_by_charge": {"+1": "It found no state more than 0.05 eV lower."}}}, "HSE06": {"method": {"name": "HSE06 supercell at one k-point, with the atoms relaxed from where r²SCAN+rVV10 left them after a search in PBEsol, and corrected for its size, with r²SCAN+rVV10's changes of energy in a larger supercell of 128 atoms at four k-points", "program": "Our DFT code, after the semilocal runs in VASP 6.6.1, with our own scripts for the search, the relaxations and the size correction", "known_error": "As it's run here, 19 levels of single donors were 0.10 eV from measured ones on average, or 32% of their mean depth. It gave no value for 1 more, which may be the harder ones. For impurities of all sorts it missed our pass mark in Ge, since it lacked over a fifth of the levels and it often mistook the change from one guest to another: 30 levels were 24% of the gap off on average, and mostly too high. The tests of the method as it's run here weren't blind: the calculation, and our rules for which values count, were refined after results on those cases had been seen, though nothing was fitted to them. With an earlier build of VASP, no larger supercell and the atoms held, a blind test missed our pass mark on 20 donors, whose depths were 0.13 eV from measured ones on average (59% of the mean depth)."}, "values": {"host_band_gap_eV": 0.36, "stable_charges": [1, 0], "transition_levels": [{"charges": "+1/0", "rests_on": "a hydrogen-like model with r²SCAN's band mass", "above_valence_band_eV": 0.36, "below_conduction_band_eV": 0.0, "kind": "shallow donor"}]}}, "DD-RSH-CAM": {"method": {"name": "DD-RSH-CAM supercell at one k-point, with the atoms relaxed from where r²SCAN+rVV10 left them after a search in PBEsol, and corrected for its size, with r²SCAN+rVV10's changes of energy in a larger supercell of 128 atoms at four k-points", "program": "Our DFT code, after the semilocal runs in VASP 6.6.1, with our own scripts for the search, the relaxations and the size correction", "known_error": "As it's run here, 20 levels of single donors were 0.15 eV from measured ones on average, or 50% of their mean depth, and mostly too deep. For impurities of all sorts it missed our pass mark in Ge, since it lacked over a fifth of the levels and it often mistook the change from one guest to another: 30 levels were 23% of the gap off on average, and mostly too high. The tests of the method as it's run here weren't blind: the calculation, and our rules for which values count, were refined after results on those cases had been seen, though nothing was fitted to them. With an earlier build of VASP, no larger supercell and the atoms held, a blind test missed our pass mark on 17 donors, whose depths were 0.19 eV from measured ones on average (79% of the mean depth)."}, "values": {"host_band_gap_eV": 0.44, "stable_charges": [1, 0], "transition_levels": [{"charges": "+1/0", "rests_on": "a hydrogen-like model with r²SCAN's band mass", "above_valence_band_eV": 0.44, "below_conduction_band_eV": 0.0, "kind": "shallow donor"}]}}}, "formation_energy_from_the_elements_in_mid_gap": {"about": "The guest comes from its element at 0 K, and any atom that it replaces returns to its own, so no compound limits their chemical potentials. The Fermi level is in the middle of HSE06's gap, and each method has its own lowest charge there. The elements have r²SCAN's structures and magnetic orders in each method, but for weak moments and moves worth under 0.05 eV, and any change that r²SCAN found in a larger supercell is added in each. Unless it's noted otherwise, the r²SCAN and rev-vdW-DF2 values are VASP's, shifted by our DFT code's difference from it on single points in r²SCAN. The HSE06 value comes from the same code and supercells as its levels, with no dispersion forces. The rev-vdW-DF2 value comes from single points in VASP on r²SCAN's structures and spins, at each charge within 0.5 eV of the lowest in r²SCAN. HSE06's and rev-vdW-DF2's formation energies haven't been checked against measurements.", "r²SCAN+rVV10": {"program": "VASP, shifted towards our DFT code", "charge": 1, "energy_eV": 0.75}, "HSE06": {"program": "our DFT code", "charge": 1, "energy_eV": 0.79, "by_charge_with_fermi_level_at_valence_band_top_eV": {"+1": 0.61}}, "rev-vdW-DF2": {"program": "VASP, shifted towards our DFT code", "charge": 1, "energy_eV": 0.68}, "agreement": {"on_the_sign": "they agree", "spread_eV": 0.11, "spread_as_percent_of_the_mean_size": 15}}, "explaining_quantities": {"about": "These are for the first supercell, and the charges that came out stable, except those whose energy is only an estimate. Each functional relaxes from the last one's structure, and stops once it's predicted to gain under 8 meV more (16 in r²SCAN, after its first step), so distances may be a few hundredths of an Å off its own minimum, or still the last one's. One k-point can split bonds that should be equal, by as much as 6% for a soft centre in a narrow gap, and so a splitting of that size doesn't show a real distortion. A guest's move off its site may be false too. Orbitals are Kohn–Sham ones at the supercell's one k-point, which misses the band edges, and count from that functional's own valence-band top with no correction for the cell's charge, so they aren't transition levels. The nearest atoms needn't all be bonded.", "host_band_edges_on_r²SCAN+rVV10's_structure_with_the_mean_potentials_aligned": {"r²SCAN+rVV10": {"valence_band_top_eV": 0.0, "conduction_band_bottom_eV": 0.11}, "HSE06": {"valence_band_top_eV": -0.2, "conduction_band_bottom_eV": 0.16}}, "host_static_permittivity_in_HSE06_principal_values": [16.0, 16.0, 16.0], "r²SCAN+rVV10": {"moments_and_shares": "within VASP's atomic spheres", "nearest_atoms_of_the_replaced_atom_Å": {"Sb": [2.82, 2.82, 2.82, 2.82]}, "by_charge": {"+1": {"no_atom_moved_in_this_functional": true, "nearest_atoms_Å": {"Sb": [2.91, 2.91, 2.92, 2.92]}, "guest_off_its_site_Å": 0.03, "largest_move_of_a_host_atom_Å": 0.11, "the_cell's_moment_μB": 0, "highest_filled_orbital": {"eV": -0.15, "percent_on_the_guest": 1}, "lowest_empty_orbital": {"eV": 0.6, "percent_on_the_guest": 20}}}}, "HSE06": {"moments_and_shares": "Hirshfeld's and Voronoi's, in our DFT code", "nearest_atoms_of_the_replaced_atom_Å": {"Sb": [2.82, 2.82, 2.82, 2.82]}, "by_charge": {"+1": {"no_atom_moved_in_this_functional": true, "nearest_atoms_Å": {"Sb": [2.91, 2.91, 2.92, 2.92]}, "guest_off_its_site_Å": 0.03, "largest_move_of_a_host_atom_Å": 0.11, "the_cell's_moment_μB": 0, "highest_filled_orbital": {"eV": -0.21, "percent_on_the_guest": 1}, "lowest_empty_orbital": {"eV": 0.95, "percent_on_the_guest": 12}}}}, "DD-RSH-CAM": {"moments_and_shares": "Hirshfeld's and Voronoi's, in our DFT code", "nearest_atoms_of_the_replaced_atom_Å": {"Sb": [2.82, 2.82, 2.82, 2.82]}, "by_charge": {"+1": {"no_atom_moved_in_this_functional": true, "nearest_atoms_Å": {"Sb": [2.91, 2.91, 2.92, 2.92]}, "guest_off_its_site_Å": 0.03, "largest_move_of_a_host_atom_Å": 0.11, "the_cell's_moment_μB": 0, "highest_filled_orbital": {"eV": -0.19, "percent_on_the_guest": 1}, "lowest_empty_orbital": {"eV": 0.97, "percent_on_the_guest": 12}}}}}, "structure": {"host": {"relaxed_in": "r²SCAN+rVV10", "relaxed_by": "our DFT code", "cell": {"a": 6.521}, "sites": [["In", "4a", 0, 0, 0], ["Sb", "4c", 0.25, 0.25, 0.25]], "starting_structure": "a measured one from the Crystallography Open Database"}, "defect_in_r²SCAN+rVV10": {"supercell_vectors_Å": [[9.781, 0.0, -9.781], [0.0, 9.781, -9.781], [9.781, 9.781, 0.0]], "the_16_nearest_atoms_from_the_guest_by_charge_Å": {"+1": [["Sb", -1.67, -1.71, 1.66], ["Sb", 1.66, -1.7, -1.67], ["Sb", 1.7, 1.66, 1.7], ["Sb", -1.7, 1.65, -1.7], ["In", 0.03, 3.25, -3.29], ["In", -0.04, 3.25, 3.28], ["In", 3.28, 3.26, -0.03], ["In", -3.29, 3.25, 0.02], ["In", 3.28, -0.01, -3.28], ["In", -3.28, -0.01, 3.27], ["In", -3.29, -0.08, -3.29], ["In", 3.28, -0.07, 3.29], ["In", 3.28, -3.31, 0.04], ["In", -3.28, -3.31, -0.04], ["In", 0.03, -3.31, 3.28], ["In", -0.03, -3.32, -3.28]]}}}, "notes": {"on all the methods": ["Charges from +1 to −1 were calculated, in a supercell of 54 atoms whose images lie 13.8 Å apart. There, at one mean-value k-point, away from Γ, VASP relaxed 21 defect structures with PBEsol, and then, with r²SCAN+rVV10, the best at each charge that the defect held. A relaxation stops, often at its first step in the second functional, once it is predicted to gain under 4 meV more in the first or 8 meV in the second (16 after its first step), and that gain is counted. One that runs out of steps may have up to 50 meV left. The size correction (after Kumagai and Oba) uses a static permittivity of 16.0, from our DFT code's perturbation theory with HSE06. That permittivity may not be converged. Of the structures in PBEsol, 8 began from random distortions, at charges of +1 and 0. Where PBEsol left other forms near the best there, the lowest few were relaxed in r²SCAN+rVV10 too. Last, two in PBEsol began from the best structure of a nearby charge. That stage found no clearly lower state that is counted.", "At a charge of +1, it has 4 Sb at 2.91 Å, where In had 4 Sb at 2.82 Å.", "Spin–orbit coupling is left out, and could move a level in the 6p shell of Pb by half an eV or more, though hardly one in its 6s shell.", "With so narrow a gap in r²SCAN the bands are far from parabolic, so the band mass is rough, and so is a shallow level's depth.", "Only the nearest neighbours are listed, so longer bonds may be left out.", "Every value leaves out spin–orbit coupling.", "The host was relaxed with its symmetry kept. On a coarser k-mesh that both codes took, VASP's gap with the supercell's PAW files differs from our DFT code's in HSE06 by +0.021 eV (+5.8%), and in DD-RSH-CAM by +0.098 eV (+22.5%). The conduction-band bottom is set by our DFT code's gap, so depths below it from VASP's cells would change by as much against VASP's own.", "DD-RSH-CAM's share of exact exchange comes from the electronic permittivity in HSE06, since r²SCAN nearly closes the gap, and wasn't made self-consistent. Fitted to the screening in the random-phase approximation on r²SCAN's bands, its inverse range is 1.12 Å⁻¹.", "Spin–orbit coupling closes the host's gap in r²SCAN, or nearly does, and may invert its bands, so that gap's change may understate how far the edges move.", "The search can still miss a lower structure. In 91 settled defects of a random sample, twelve further random starting structures at each charge that they held lowered the least energy at some Fermi level by over 0.1 eV in 11, in r²SCAN's first supercell. The median of those falls was 0.4 eV (17% of the gap), and the largest 1.9 eV. Counting unstable charges too, 27 of 424 states fell by over 0.1 eV. This record's values include no such further random structures.", "To scale any error here, 0.1 eV is 28% of this crystal's gap in HSE06. The tests and other runs of ours that the methods' notes cite mostly used earlier builds of the programs."], "on r²SCAN+rVV10": ["Aligned by the mean electrostatic potential, HSE06's valence-band top lies 0.20 eV below r²SCAN+rVV10's, and its conduction-band bottom 0.05 eV above r²SCAN+rVV10's, whose gap is 0.11 eV with the supercell's settings. Spin–orbit coupling is left out, and may narrow that gap by up to a few tenths of an eV. Unless it is said below, a deep level stays put while those edges move, so its depth changes by that edge's shift.", "With r²SCAN+rVV10, VASP also relaxed the states that are stable or nearly so in a larger supercell, of 128 atoms whose images lie 18.4 Å apart, and corrected them likewise. That changed their energies by 0.00 eV at +1. In that cell they and the perfect crystal were last relaxed with four k-points in place of one, which by itself changed their energies by up to 0.01 eV. The results include those changes, while the structures are the first cell's. Any other charge takes the change of the nearest one that was repeated. Counting from the valence-band top, the first cell alone gave (+1/0) shallow, under 0.01 eV from the conduction-band bottom by a hydrogen-like model.", "The level (+1/0) is shallow: no deeper state of its electron was found by a search that began in PBEsol, and a hydrogen-like model with a calculated band mass of 0.045 free-electron masses binds it by under 0.01 eV. No negative state was found to be stable in the gap (though the crossing (+1/−1) lies only 0.40 eV inside the conduction band).", "At a charge of −1 it or the atoms near it can rearrange, but the best such structure that was found misses being stable by 0.79 eV where it comes nearest: it has 3 Sb at 2.96 Å and 3 In at 3.45 to 3.50 Å, where In had 4 Sb at 2.82 Å (of which 1 Sb is now 3.90 Å away), and lies 1.8 Å off the site, and one Sb atom has moved 0.7 Å towards the defect's site.", "The chemical potentials rest on energies at 0 K in r²SCAN+rVV10, by our DFT code, of the elements, the host and any competing phases, each relaxed within its symmetry and searched for lower magnetic states in small cells. Those phases were picked from lists of known and predicted crystals by earlier calculations and learned potentials' estimates, so one may have been missed. Unmeasured cells that seem to be only the host with a little of the guest weren't counted.", "The potentials depend on a compound of which our lists have no measured structure. If it isn't really so stable, the defect would usually cost less."], "on HSE06": ["Our DFT code then relaxed the perfect cell and three of the defect's structures in HSE06, on the same lattice but without dispersion forces. The perfect cell's atoms hardly moved. The valence-band top is the perfect cell's highest level, moved by HSE06's step from its k-point to the true top, and the gap of 0.4 eV is HSE06's by our DFT code. Spin–orbit coupling is left out, and may narrow that gap by up to a few tenths of an eV.", "At each structure's end our DFT code searched for a lower electronic state, with the net spin free. The atoms were held in that search, so it can miss a state that is lower only once they have moved. For the states that count it found none more than 0.03 eV lower.", "With r²SCAN+rVV10, VASP also relaxed the states that are stable or nearly so in a larger supercell, of 128 atoms whose images lie 18.4 Å apart, and corrected them likewise. That changed their energies by 0.00 eV at +1. In that cell they and the perfect crystal were last relaxed with four k-points in place of one, which by itself changed their energies by up to 0.01 eV. HSE06 wasn't run in that cell, and its energies at those charges are given the same changes. Any other charge takes the change of the nearest one that was repeated.", "As the Fermi level rises through the gap, the defect's charge goes from +1 to 0. (+1/0) is shallow: no deeper state of its electron was found, and a hydrogen-like model with a calculated band mass of 0.045 free-electron masses binds it by under 0.01 eV. No negative state was found to be stable in the gap (though the crossing (+1/−1) lies only 0.44 eV inside the conduction band).", "Counting from the valence-band top, the study from r²SCAN+rVV10's energies, in the same gap, has (+1/0) shallow, under 0.01 eV from the conduction-band bottom by a hydrogen-like model.", "The defect's own relaxation in HSE06 gained 0.00 eV at +1, 0.00 eV at 0 and 0.01 eV at −1.", "A shallow level's depth isn't the hybrid's own, since the model takes the mass and permittivity that the study in r²SCAN used."], "on DD-RSH-CAM": ["Our DFT code then relaxed the perfect cell and three of the defect's structures in DD-RSH-CAM, on the same lattice but without dispersion forces. The perfect cell's atoms hardly moved. The valence-band top is the perfect cell's highest level, moved by DD-RSH-CAM's step from its k-point to the true top, and the gap of 0.4 eV is DD-RSH-CAM's by our DFT code. Spin–orbit coupling is left out, and may narrow that gap by up to a few tenths of an eV. DD-RSH-CAM's share of exact exchange falls from 100% at short range to 7% at long range, which is the inverse of the crystal's electronic permittivity, and is half way between at 0.4 Å.", "At each structure's end our DFT code searched for a lower electronic state, with the net spin free. The atoms were held in that search, so it can miss a state that is lower only once they have moved. For the states that count it found none more than 0.03 eV lower.", "With r²SCAN+rVV10, VASP also relaxed the states that are stable or nearly so in a larger supercell, of 128 atoms whose images lie 18.4 Å apart, and corrected them likewise. That changed their energies by 0.00 eV at +1. In that cell they and the perfect crystal were last relaxed with four k-points in place of one, which by itself changed their energies by up to 0.01 eV. DD-RSH-CAM wasn't run in that cell, and its energies at those charges are given the same changes. Any other charge takes the change of the nearest one that was repeated.", "As the Fermi level rises through the gap, the defect's charge goes from +1 to 0. (+1/0) is shallow: no deeper state of its electron was found, and a hydrogen-like model with a calculated band mass of 0.045 free-electron masses binds it by under 0.01 eV. No negative state was found to be stable in the gap (though the crossing (+1/−1) lies only 0.33 eV inside the conduction band).", "Counting from the valence-band top, the study from r²SCAN+rVV10's energies, in HSE06's gap of 0.4 eV, has (+1/0) shallow, under 0.01 eV from the conduction-band bottom by a hydrogen-like model.", "At a charge of −1 it can rearrange, but the best such structure that was found misses being stable by 0.66 eV where it comes nearest: it has 3 Sb at 2.94 Å and 3 In at 3.46 to 3.50 Å, where In had 4 Sb at 2.82 Å (of which 1 Sb is now 3.84 Å away), and lies 1.8 Å off the site, and one Sb atom has moved 0.8 Å towards the defect's site.", "The defect's own relaxation in DD-RSH-CAM gained 0.00 eV at +1, 0.00 eV at 0 and 0.01 eV at −1.", "A shallow level's depth isn't the hybrid's own, since the model takes the mass and permittivity that the study in r²SCAN used."]}, "run_times": ["HSE06 single point, with a search for lower states, in our DFT code (54 atoms): 195 s on 8 vCPUs (AMD EPYC).", "HSE06 relaxation, with a search for lower states, in our DFT code, 4 runs (54 atoms): 96 to 1,296 s each on 8 vCPUs (AMD EPYC, Intel Xeon).", "HSE06 band edges of the host in our DFT code (2 atoms): 6 s on 16 vCPUs (AMD EPYC).", "DD-RSH-CAM single point, with a search for lower states, in our DFT code (54 atoms): 255 s on 8 vCPUs (AMD EPYC).", "DD-RSH-CAM relaxation, with a search for lower states, in our DFT code, 4 runs (54 atoms): 141 to 1,180 s each on 8 vCPUs (AMD EPYC, Intel Xeon).", "DD-RSH-CAM band edges of the host in our DFT code (2 atoms): 6 s on 16 vCPUs (AMD EPYC).", "HSE06 single point of a reference in our DFT code, 2 runs (1 atoms): 15 s each on 8 vCPUs (AMD EPYC).", "r²SCAN+rVV10 single point, with a search for lower states, in our DFT code, 2 runs (54 atoms): 46 to 47 s each on 8 vCPUs (AMD EPYC).", "r²SCAN+rVV10 single point of a reference in our DFT code, 2 runs (1 atoms): 3 s each on 8 vCPUs (AMD EPYC)."]}